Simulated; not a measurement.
{"formula": "ScZr2Ru", "space_group": "Immm", "property": "orbital make-up of the electronic states", "method": {"name": "r²SCAN, with Löwdin's projections of the states", "program": "our DFT code", "known_error": "In our tests on 61 crystals, our DFT code and VASP agreed within 0.05 eV on a centre and 1 point on a share nine times in ten, but another choice of orbitals often changes a share by 10 to 60% of itself, and typically moves a centre by 0.1 eV, or by 0.3 for an early metal's d and 0.7 for a metal's p."}, "notes": ["Our DFT code projects the states on free atoms' orbitals, made orthogonal by Löwdin's method, and our own script averages over energy, so counts and shares are approximate.", "A shell's centre is the mean energy of the middle 80% of its filled states, over all its element's atoms, and its marks are the means around their 10% and 90% points. Its count includes its share of the bonds, so a formally empty shell has one too.", "Energies are from the Fermi level, and states are counted down to −12 eV, or −17 for Sc 3d and Zr 4d. A shell may have gaps between its marks, so its centre is a mean and needn't be a level. Weight in a distant band can pull a mark far out, and the centre too.", "Densities of states are of both spins, and are converged to about 5%, except beside narrow peaks and in dips. Those at the Fermi level are averaged over about 0.1 eV, so beside a steep edge they take in its tail.", "The rest of the states lies in shells that aren't named, such as most elements' outer s, or in no orbital, as between the atoms. Most metals' empty p shells aren't projected on, so their neighbours' counts and shares take in part of that weight.", "The d shell of Sc is wide enough to take in part of the neighbours' states, so its weight in the filled states and at the Fermi level can be too high."], "structure": {"cell": {"a": 3.352, "b": 4.926, "c": 9.866}, "sites": [["Sc", "2a", 0, 0, 0], ["Zr", "4j", 0.5, 0, 0.289], ["Ru", "2c", 0.5, 0.5, 0]], "relaxed_in": "r²SCAN", "starting_structure": "a calculated one from the Alexandria database"}, "values": {"filled_shells": {"Sc 3d": {"electrons_per_atom": 1.7, "centre_eV": -1.62, "lower_mark_eV": -3.3, "upper_mark_eV": -0.3}, "Zr 4d": {"electrons_per_atom": 3.1, "centre_eV": -1.86, "lower_mark_eV": -3.4, "upper_mark_eV": -0.4}, "Ru 4d": {"electrons_per_atom": 7.4, "centre_eV": -2.53, "lower_mark_eV": -3.5, "upper_mark_eV": -1.4}}, "states_at_the_fermi_level_per_eV_per_atom": 0.62, "mean_states_per_eV_per_atom_in_ranges_from_the_fermi_level": {"−1.5 to 0 eV": 0.87, "−0.3 to 0 eV": 0.73, "0 to 0.3 eV": 0.6, "0 to 1.5 eV": 1.02}, "shares_at_the_fermi_level_percent": {"Zr 4d": 56, "Sc 3d": 17, "Ru 4d": 10, "the rest": 17}, "states_at_the_fermi_level_per_eV_per_atom_of_its_element": {"Sc 3d": 0.43, "Zr 4d": 0.69, "Ru 4d": 0.23}}, "ground_state": {"method": "r²SCAN", "program": "our DFT code", "energy_above_hull_meV_per_atom": 19, "magnetic_order": "none"}, "notes_on_the_results": {"notes": ["Within 1.5 eV of the Fermi level the density of states, per eV and atom and averaged over about 0.1 eV, is highest (1.42) at the upper end of that range. Within 1.5 eV of the Fermi level it is lowest (0.60) at +0.20 eV."]}, "run_times": {"this_property": ["Our DFT code, r²SCAN single point with density of states (4 atoms, 11×11×11 k-mesh, 21×21×21 k-mesh for the density of states): 18 s on 16 vCPUs (Intel Xeon)."]}}